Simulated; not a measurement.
{"formula": "Sr5Pt3", "space_group": "P4/ncc", "property": "relaxed structure and formation energy", "method": {"name": "r²SCAN", "program": "our DFT code", "known_error": "On alloys and other crystals with few anions or none in our tests, it missed measured formation enthalpies by 0.05 eV per atom and volumes by 1.5% on average. Its competing phases and elements may have used any of our builds. Put on one zero, their energies agreed within 0.13 meV per atom in nine of ten, but about one magnetic run in fifty ended in another state."}, "notes": ["A learned potential took the relaxation's first steps, and DFT finished it. No distortion of lower symmetry was looked for, except any that an order of spins or orbitals brings, so the crystal may be unstable against one.", "The values with spin–orbit coupling rest on a further run, with no atom moved. All the others leave it out. In our tests on six compounds, our DFT code and VASP differed by 0.01 eV per atom on average in the coupling's effect on the formation energy.", "The hull is built from a list of measured and predicted phases of these elements, in the same method. Most of those were relaxed by a learned potential and then loosely by DFT, which in a few left the potential's cell as it was.", "In our tests the cohesive energies of 22 transition metals missed by 0.4 eV per atom on average, and a compound carries its elements' errors in proportion.", "The states at the Fermi level are averaged over about 0.1 eV.", "A label such as Sr1 counts that element's sites, in the structure's order.", "The formation energy is relative to fcc Sr (ferromagnetic in r²SCAN, unlike the real metal; the moments lower that metal by about 8 meV per Sr atom) and fcc Pt."], "structure": {"origin_choice": 2, "cell": {"a": 11.644, "c": 7.165}, "sites": [["Sr", "4b", 0.75, 0.25, 0], ["Sr", "16g", 0.0461, 0.1595, 0.1067], ["Pt", "4c", 0.25, 0.25, 0.3621], ["Pt", "8f", 0.0978, 0.9022, 0.25]], "relaxed_in": "r²SCAN", "before_relaxation": {"source": "a calculated one from the Open Quantum Materials Database", "space_group": "P4/ncc", "origin_choice": 2, "cell": {"a": 11.692, "c": 7.061}, "sites": [["Sr", "4b", 0.75, 0.25, 0], ["Sr", "16g", 0.0444, 0.1613, 0.1173], ["Pt", "4c", 0.25, 0.25, 0.374], ["Pt", "8f", 0.0973, 0.9027, 0.25]]}}, "values": {"formation_energy_eV_per_atom": -0.767, "energy_above_hull_meV_per_atom": 6, "cohesive_energy_eV_per_atom": 4.02, "band_gap_eV": 0.0, "states_at_fermi_level_per_eV_per_atom": 0.36, "unenhanced_sommerfeld_coefficient_mJ_per_K2_per_mol_of_atoms": 0.85, "density_g_per_cm3": 7.0, "volume_Å3_per_atom": 30.36, "magnetic_order": "none", "formation_energy_with_spin_orbit_eV_per_atom": -0.714, "band_gap_with_spin_orbit_eV": 0.0, "states_at_fermi_level_with_spin_orbit_per_eV_per_atom": 0.37, "dimensions_of_bonding": 3, "is_polar": false, "nearest_neighbours_Å": {"Sr–Pt": 3.08}, "neighbours": {"Sr1": "4 Pt at 3.08 Å and 6 Sr (2 at 3.58 and 4 at 3.69 Å)", "Sr2": "5 Pt at 3.13 to 3.44 Å and 9 Sr at 3.67 to 4.16 Å", "Pt1": "8 Sr (4 at 3.13 and 4 at 3.18 Å) and 2 Pt at 3.58 Å", "Pt2": "8 Sr at 3.08 to 3.44 Å"}, "lowest_mixture_of_other_formulas": [{"formula": "Sr3Pt2", "space_group": "R-3", "share_of_atoms": 0.625, "formation_energy_eV_per_atom": -0.808, "structure_is_from": "the Materials Project"}, {"formula": "Sr2Pt", "space_group": "Fm-3m", "share_of_atoms": 0.375, "formation_energy_eV_per_atom": -0.714, "structure_is_from": "Alexandria"}], "energy_above_that_mixture_meV_per_atom": 6}, "notes_on_the_results": {"notes": ["Another structure of this formula, one built by analogy with a form of Yb₅Pt₃, in space group P6_3/mcm, lies 32 meV per atom above the crystal.", "No lower state came from starting with parallel spins."]}, "run_times": {"relaxation_and_ground_state": ["The learned potential PET-MAD, first guess at the structure, which DFT may not use (32 atoms): 16 s on 4 vCPUs (AMD EPYC).", "Our DFT code, r²SCAN single point (32 atoms, 12 k-points, spin-polarised): 97 s on 4 vCPUs (Intel Xeon).", "Our DFT code, r²SCAN single point, 4 runs (32 atoms): from 23 s (90 k-points) to 36 s (45 k-points, spin-polarised, light settings) on 16 vCPUs (Intel Xeon), summing to 1.9 min.", "Our DFT code, r²SCAN relaxation (32 atoms, 54 k-points, 4 steps): 40 s on 16 vCPUs (Intel Xeon).", "Our DFT code, r²SCAN single point with band energies (32 atoms, 54 k-points, bands at 54 k-points): 1.7 min on 16 vCPUs (Intel Xeon).", "Our DFT code, r²SCAN single point with density of states (32 atoms, 36 k-points, 288-point k-mesh for the density of states): 71 s on 16 vCPUs (Intel Xeon).", "Our DFT code, r²SCAN+SOC single point with density of states (32 atoms, 36 k-points, 288-point k-mesh for the density of states): 2.5 min on 16 vCPUs (Intel Xeon).", "Together these used 2.2 vCPU-hours."]}}